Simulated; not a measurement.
{"formula": "CaSnS2F", "space_group": "P4/nmm", "property": "Seebeck coefficient against doping and temperature", "of": {"carriers": "holes"}, "method": {"name": "Boltzmann equation at a constant relaxation time, on r²SCAN's bands with spin–orbit coupling and without rVV10", "program": "The DFT code and BoltzTraP2 26.3.1", "known_error": "In our tests on six undoped semimetals at 300 K, it had the wrong sign in four, and missed the measured coefficients by 9 to 177 μV/K. In later tests with the DFT code on ScAs and WSi₂, whose bands overlap by over 1 eV, it had the right signs, and missed their small coefficients by up to 7 μV/K. Our only test on a doped crystal whose bands overlap by over 0.1 eV in r²SCAN was Cu₃SbSe₄, which is really a semiconductor, and there it missed measured coefficients by up to 340 μV/K. Our checks add no k-points between the lines that a note describes, so a value can occasionally be off by several times what they show, above all where many bands cross near an edge, as in a supercell."}, "notes": ["Each mass is that of one parabolic band with as many holes and the same conductivity or Seebeck coefficient. Those are of the holes alone, and count the undoped crystal's own among them. The Seebeck mass is null where no such band was found.", "While one sign of carrier conducts, the coefficient depends on how the relaxation time changes with energy, and not on its length. The second set of values has scattering in proportion to the density of states, which in doped crystals missed measurements by more, nearly always falling short, and sometimes had the wrong sign. Among undoped semimetals it had the measured sign in CoSi, NbP, NbAs, TaAs and ScAs, but on r²SCAN's bands not in Fe₂VAl.", "Doping only moves the Fermi level in the static crystal's bands, which is crude at 10²¹ per cm³. Phonon drag and polarons are left out, and whether the crystal can be so doped or so heated isn't calculated."], "caution": "Some of these results are doubtful; see the notes after them.", "values": {"net_doping_per_cm3": [1e+18, 1e+19, 1e+20, 1e+21], "seebeck_coefficient_microvolt_per_K": {"300 K": [-3, -3, -3, -4], "600 K": [-6, -6, -6, -8], "900 K": [-8, -8, -9, -12]}, "seebeck_coefficient_with_scattering_by_density_of_states_microvolt_per_K": {"300 K": [-1, -1, -1, -2], "600 K": [-1, -1, -2, -5], "900 K": [-1, -1, -2, -7]}, "seebeck_coefficient_by_axis_microvolt_per_K": {"a": {"300 K": [-3, -3, -3, -4], "600 K": [-6, -6, -6, -8], "900 K": [-8, -8, -9, -12]}, "c": {"300 K": [-2, -2, -1, 3], "600 K": [-3, -3, -2, 7], "900 K": [-3, -3, -2, 11]}}, "conductivity_over_relaxation_time_1e18_per_ohm_m_s": {"300 K": [360, 360, 350, 330], "600 K": [360, 360, 350, 330], "900 K": [350, 350, 350, 330]}, "conductivity_over_relaxation_time_by_axis_1e18_per_ohm_m_s": {"a": {"300 K": [530, 530, 530, 500], "600 K": [530, 530, 530, 490], "900 K": [530, 530, 530, 490]}, "c": {"300 K": [0.13, 0.13, 0.13, 0.13], "600 K": [0.13, 0.13, 0.13, 0.14], "900 K": [0.14, 0.14, 0.14, 0.14]}}, "undoped_seebeck_coefficient_microvolt_per_K": {"300 K": -3, "600 K": -6, "900 K": -8}, "undoped_seebeck_coefficient_with_scattering_by_density_of_states_microvolt_per_K": {"300 K": -1, "600 K": -1, "900 K": -1}, "undoped_seebeck_coefficient_by_axis_microvolt_per_K": {"a": {"300 K": -3, "600 K": -6, "900 K": -8}, "c": {"300 K": -2, "600 K": -3, "900 K": -3}}, "undoped_conductivity_over_relaxation_time_1e18_per_ohm_m_s": {"300 K": 360, "600 K": 360, "900 K": 350}, "undoped_conductivity_over_relaxation_time_by_axis_1e18_per_ohm_m_s": {"a": {"300 K": 530, "600 K": 530, "900 K": 530}, "c": {"300 K": 0.13, "600 K": 0.13, "900 K": 0.14}}, "undoped_carriers_of_each_sign_per_cm3": {"300 K": 4.8e+21, "600 K": 4.8e+21, "900 K": 4.8e+21}, "fermi_level_below_the_valence_band_top_eV": {"300 K": [1.85, 1.86, 1.87, 2.02], "600 K": [1.85, 1.86, 1.87, 2.02], "900 K": [1.86, 1.86, 1.87, 2.02]}, "conductivity_mass_in_electron_masses": {"300 K": [0.73, 0.74, 0.75, 0.86], "600 K": [0.74, 0.74, 0.75, 0.87], "900 K": [0.74, 0.74, 0.75, 0.87]}, "seebeck_mass_in_electron_masses": {"300 K": [null, null, null, null], "600 K": [null, null, null, null], "900 K": [null, null, null, null]}, "overlap_of_these_bands_eV": 3.4}, "structure": {"origin_choice": 2, "cell": {"a": 3.761, "c": 14.019}, "sites": [["Ca", "2c", 0.25, 0.25, 0.0967], ["Sn", "2c", 0.25, 0.25, 0.6426], ["S", "2c", 0.25, 0.25, 0.396], ["S", "2c", 0.25, 0.25, 0.814], ["F", "2a", 0.75, 0.25, 0]], "relaxed_in": "r²SCAN+rVV10", "starting_structure": "a calculated one from the Alexandria database"}, "ground_state": {"method": "r²SCAN+rVV10", "program": "dft", "energy_above_hull_meV_per_atom": 45, "magnetic_order": "none"}, "notes_on_the_results": {"notes": ["The undoped crystal's own electrons and holes change the coefficient by 10 μV/K or more up to 10²¹ per cm³ at 300 K, up to 10²¹ at 600 K and up to 10²¹ at 900 K, and the second set's often at heavier doping and lower temperature too. Those values, of which some even have their sign reversed, hang on the overlap, and on giving electrons and holes the same relaxation time. r²SCAN can close a real gap.", "The bands have an overlap of 3.40 eV, against an overlap of 3.43 eV without spin–orbit coupling. A narrow gap or an overlap can change much with the method, and these results with it.", "The sums count the calculated bands' states within 1.2 eV of the band edges, with BoltzTraP2's limit on the Fermi function's argument (fd._FD_XMAX) set to 60. For the second set, our script finds the mean squared velocity at each energy in bins of 0.005 meV, on up to eight randomly shifted k-meshes.", "BoltzTraP2 interpolated the bands from 1,494 k-points that symmetry leaves distinct, and misses further points in and around the overlap by about 3 meV. The crystal's lattice planes lie up to 14.0 Å apart, so each k-point near a band edge was put on a line of 16 across the zone, at right angles to those planes. As a check, the sums were repeated with lines of half as many, and with a Fourier series that is smoother from one line to the next, and on a coarser mesh of the interpolated bands, each time with other random shifts. That changes the given tables of Seebeck coefficients and conductivities by 2% or less, with a coefficient's size taken as at least 86 μV/K and at most 500.", "If the real crystal has a gap, even HSE06 may leave it too narrow or closed, since the structure was relaxed without one, which can move the bonds that set it.", "The undoped values hang on the overlap, and the coefficient above all on the assumption that electrons and holes have the same relaxation time.", "The values without an axis are for grains of all orientations side by side. It can conduct under 5% as well along c as it does at best, so the coefficient there is of little use, and a few carriers of the other sign can set it.", "No doping that was calculated gives the coefficient the carriers' own sign, so they have no power factor."]}, "run_times": {"this_property": ["r²SCAN single point, 2 runs (10 atoms): 9 s (50 k-points) and 20 s (484 k-points) on 4 vCPUs (AMD EPYC).", "r²SCAN single point with band energies (10 atoms, 256 k-points, bands at 130 k-points): 12 s on 16 vCPUs (AMD EPYC).", "r²SCAN+SOC single point with band energies, 4 runs (10 atoms, 256 k-points): from 22 s (bands at 257 k-points) to 71 s (bands at 154 k-points) on 16 vCPUs (Intel Xeon), summing to 3.0 min.", "r²SCAN+SOC single point with band energies, 4 runs (10 atoms, 256 k-points, bands at 205 k-points): 41 to 89 s each on 16 vCPUs (Intel Xeon), summing to 3.6 min.", "BoltzTraP2, band interpolation and Boltzmann transport, 4 runs (10 atoms, 12 bands): from 37 s (981 irreducible k-points) to 85 s (1,494 irreducible k-points) on 4 vCPUs (AMD EPYC), summing to 3.7 min.", "Together these used 2.1 vCPU-hours."]}}